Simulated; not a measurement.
{"title": "A matched pair for the selective deposition of HfO₂: Hf(NO₃)₄, with Hacac as the inhibitor, on W(110) and on Si₃N₄", "precursor": "Hf(NO₃)₄ [tetrakis(nitrato)hafnium]", "inhibitor": "Hacac [acetylacetone (enol)]", "co-reactant": "H₂O [water]", "series": ["Selective deposition: each precursor, after Hacac [acetylacetone (enol)], on two surfaces. The first is bare W(110), and the second is amorphous Si₃N₄ with 4.3 NH₂ and 4.3 NH per nm²", "Selective deposition: Hf(NO₃)₄ [tetrakis(nitrato)hafnium], after each inhibitor, on two surfaces. The first is bare W(110), and the second is amorphous Si₃N₄ with 4.3 NH₂ and 4.3 NH per nm²"], "method": "Plane-wave PAW DFT, on periodic slabs. Learned potentials quenched any glass and proposed the poses and paths, and r²SCAN+rVV10 refined the lowest, so it gives the structures, bond lengths and charges. The other functionals' energies are single points on those structures, with hybrids only where the slab has a gap. A lower pose or path may exist, and only a few sorts of first reaction were searched. On a layer those were up to three sorts at what is left of the surface, and one attack on the inhibitor.", "known_errors": "Such calculations failed our test of whether they predict a measured selectivity. A kinetic rule, which we fixed beforehand, turned their energies into a call of growth on one surface, on the other, or with no selectivity. It was right for 22 of 50 published cases (44%), where always saying “no selectivity” is right for 25. Of the 25 selective cases it got 6 and had 3 backwards, and it called 9 of the other 25 selective. Where all the functionals agreed it was right for 19 of 38. On 24 further cases it got 11, as does that same guess. This tests the slabs, the energies and that rule together, and says nothing of any one energy's accuracy. The simpler comparisons of rates that are given here weren't tested themselves, and neither they nor the methods' agreement should be read as a forecast of whether or where a film grows. Each surface is one small, ideal patch, which is taken to stay as it is. A rate is that of the most reactive site that was found, however scarce, so a face with few such sites can seem as reactive as one with many. Steps, grain boundaries, dirt, later reactions, the precursor's decomposition in the gas and the growth of nuclei are left out, so a ratio of first steps' rates isn't a film's selectivity. This method's transition states missed our check against measurements: r²SCAN+rVV10 put 18 of 19, mostly of small molecules on silicon and metals, lower against the gas than experiments do, and was off by 0.38 eV on average (76% of their mean size, or 3.7 decades in a rate at 250 °C), and rev-vdW-DF2 by 0.30 eV (59%). A second check judged r²SCAN+rVV10's mean errors by pass marks that we fixed beforehand. Its measurements are mostly of small molecules, and its desorptions mostly of weakly bound ones, near 200 K. The 55 free-energy barriers to desorption from metals were 22% off, mostly too high, which passes, but is no better than guessing one value for all (rev-vdW-DF2 was 30% off, mostly too low, and misses). Without Au and Ag r²SCAN+rVV10's error is 32%, which would miss. The 31 on bare oxides and graphite were 18% off, which passes (rev-vdW-DF2 was 29% off, and misses). The 20 prefactors of desorption were 1.5 decades off, mostly too high, which only just passes, but is no better than guessing one value for all. The 16 free-energy barriers to a first reaction on metals were 26% off, mostly too low, which misses (rev-vdW-DF2 was 26% off, mostly too low, and misses). The 14 free-energy barriers to a layer's decomposition on metals were 51% off, mostly too high, which misses, and is no better than guessing one value for all (rev-vdW-DF2 was 50% off, and misses). The worst was four times too high, in a perfect layer that left its fragments no free site, and 3 more layers gave no value. The 10 chances that a precursor reacts at a collision were 4.2 decades off, too high in 8, which misses, and is no better than guessing one value for all (rev-vdW-DF2 was 4.0 decades off, too high in 8, and misses). About half of those references are our estimates from the dose that saturates a face, whereas the calculation is for its best site. The 12 chances that H₂ or CH₄ reacts at a collision with a metal were 1.6 decades off, too high in 12, which passes (rev-vdW-DF2 was 1.0 decades off, too high in 10, and passes). The 43 full layers' densities were 27% off, which misses. On metals the outcome was right for 42 of 43 molecules that react on heating, and 18 of 27 that leave whole, which misses. Another 5 of its slowest cases hadn't ended. No rate was checked for a precursor of Mo, Ru or Hf, on a native oxide, or for any precursor on a layer. The Si₃N₄ slab isn't in its lowest form. The values here count from the slab as it was prepared, unless they say otherwise.", "definitions": "Energies are electronic ones, in eV, with no zero-point term. A binding energy, a top and a reaction energy count from the surface and the molecule apart, and are negative where they lie lower. A reaction's top is its highest saddle, or what stands in for one, and its products may lie higher still. Its barrier is that top above the whole molecule's bound state, as it's given. No barrier was searched between that state and the gas or a path's start, so the desorption barrier is taken as the binding's size. A reaction's values are those of the site where its path was followed, and its product may lie lower at another. A table of the fastest reaction's rates takes each method's own fastest at each temperature. But on a layer each reaction's way in from the gas was followed too, and gives the top where it's the harder step. A layer's loss counts from the intact layer, with any co-reactant apart. It's that of one of the better-held molecules, so a weaker one may go sooner, and the last ones later. A method that has no value for it is given r²SCAN+rVV10's in the fates. Those and the uptakes are a freshly dosed layer's, before any co-reactant. A star marks what is bound to the surface, and ·H a molecule or ligand that has taken up a hydrogen.", "rates": {"about": "Rates are by transition-state theory, from each named method's energies on r²SCAN+rVV10's structures, with a value for each temperature. The spread is the range of the methods' logarithms. rev-vdW-DF2 and optB88-vdW are close kin, so their agreement shows little. Gases are ideal, with their translation, rigid rotation, symmetry number and spin. Calculated vibrations are r²SCAN+rVV10's harmonic ones, of the whole molecule and of the surface's light atoms that it engages. A small imaginary one counts as real, and any under 50 cm⁻¹ is raised to that. Estimated vibrations come from a rule of ours, which turns a gas's rigid motions into soft vibrations and is fitted to calculated ones, so their prefactors are only typical ones. On 919 calculated states, most of them outside that fit, it misses the free energy's thermal part by 12% on average (about 13-fold in a rate at 280 °C), and by far more with bulky ligands, so it's shifted to match a like calculated state where there is one. For a bulky precursor that is bonded or reacting on an insulator's layer, that shift instead comes from fits of ours to how tightly its structure is held, made on about 4,000 calculated states. With each face left out in turn, they miss those states' thermal part by 5% on average (about threefold in a rate at 250 °C). They're less sure in the most crowded states, and at a top that is no saddle. On a conductor's layer the same fits are used, and are less sure, since they were made on insulators. They're corrected there by half of their mean miss on the clean face, for that precursor or else for others. Every site is taken to cover 0.2 nm², to match the calculated one, to ignore its neighbours and to trap each molecule that strikes it while it's empty. Desorption follows from that by detailed balance. “At once” marks a constant over kT/h, about 10¹³ s⁻¹, where this theory fails and no spread is given. A reaction's rate is how fast an unreacted site is converted for good, if that were its only reaction. A product can fall back until its by-product leaves, or until a further step uses it up, which is assumed to take a second. Only the time that a site spends unreacted is counted, so a rate can exceed that step's. A reaction with no barrier, whose product lies below the bound molecule, is taken straight from the gas, with no wait as that molecule, so its rate is an upper limit. A layer's group that leaves as a molecule counts as lost only once it's in the gas. An H atom that splits off an arriving molecule on a metal is assumed not to return. The rate includes the wait for a molecule, so it can't exceed the collisions, and methods that all reach that limit may still differ on the barrier. Tunnelling, other conformers and a weakly bound molecule's free gliding are left out, so the spread isn't the whole error. These are single steps on an ideal face, and not rates of growth.", "celsius": [150, 250, 350], "pressures_Pa": {"precursor": 10, "inhibitor": 100, "co-reactant": 100}}, "surfaces": {"W(110)": {"is": "bare W(110)", "work_function_eV": {"r²SCAN+rVV10": 4.99}}, "Si₃N₄": {"is": "amorphous Si₃N₄ with 4.3 NH₂ and 4.3 NH per nm²", "note": "This is one patch of 1.2 nm² of one glass, whose sites differ from each other and from other patches'. Its top has tetrahedra that share an edge, which may be unusually reactive.", "slab's_band_edges_from_the_vacuum_eV": {"r²SCAN+rVV10": {"highest_filled": -4.53, "lowest_empty": -0.76}, "HSE06-D3(BJ)": {"highest_filled": -5.15, "lowest_empty": -0.75}}}}, "precursor_on_the_clean_surfaces": {"W(110)": {"cell": "1.13 nm², 64 atoms before the gas, 3×3 k-points and 540 eV", "doubts": ["Some of these results are doubtful; see the notes after them."], "whole_molecule": "No adsorbed state in which it stays whole is given.", "fastest_reaction_by_r²SCAN+rVV10_at_250_C": {"equation": "Hf(NO₃)₄ → HfN₃O₁₀* + O* + NO*, in which further bonds part too", "doubts": ["Some of these results are doubtful; see the notes after them."], "sort": "scission of its N–O bond", "bader_charge_of_the_gas's_atoms_at_its_end_e": -3.96, "reaction_energy_eV": {"r²SCAN+rVV10": -11.21, "rev-vdW-DF2": -10.42, "optB88-vdW": -10.83, "spread": "0.79 eV (7%)"}, "vibrations": "calculated", "notes_on_the_results": {"doubts": ["No barrier was found on the path to its product, so its rate is an upper limit.", "Bonds other than its own changed too, and the energies include that."]}}, "log10_rate_of_the_fastest_reaction_per_site_per_second": {"r²SCAN+rVV10": [4.1, 4.0, 4.0], "rev-vdW-DF2": [4.1, 4.0, 4.0], "optB88-vdW": [4.1, 4.0, 4.0], "spread": [0.0, 0.0, 0.0]}, "notes_on_the_results": {"doubts": ["No bound state of the whole molecule was found, as the poses that DFT relaxed reacted.", "The search for poses also met a reacted state (Hf(NO₃)₄ → HfN₃O₇* + NO* + O* + O* + O* + O*) at about -26.1 eV in r²SCAN+rVV10, below the bound molecule and every product on the surface that is given. No path to it is given, so the molecule may be held more firmly than these values and rates suggest."]}}, "Si₃N₄": {"cell": "1.16 nm², 105 atoms before the gas, 1×1 k-points and 540 eV", "whole_molecule": {"held_by": "1 bond between its Hf and the face's N and 4 hydrogen bonds between its O and the face's H", "shortest_distances_Å": {"its Hf to the face's N": 2.28, "its O to the face's H": 2.08}, "its_most_stretched_bond": "Hf–O, by 6%", "bader_charge_of_the_bound_molecule_e": -0.22, "binding_energy_eV": {"r²SCAN+rVV10": -1.89, "rev-vdW-DF2": -1.59, "optB88-vdW": -1.9, "HSE06-D3(BJ)": -1.85, "ωB97M-V": -1.97, "spread": "0.38 eV (20%)"}, "vibrations": "calculated", "desorption": {"log10_prefactor_per_second_at_250_C": 19.7, "log10_rate_constant_per_second": {"r²SCAN+rVV10": [-1.4, 2.7, 5.4], "rev-vdW-DF2": [2.2, 5.5, 7.8], "optB88-vdW": [-1.5, 2.6, 5.3], "HSE06-D3(BJ)": [-1.0, 3.0, 5.7], "ωB97M-V": [-2.4, 1.9, 4.7], "spread": [4.6, 3.6, 3.1]}}}, "fastest_reaction_by_r²SCAN+rVV10_at_250_C": {"equation": "N–H* + Hf(NO₃)₄ → N–Hf(NO₃)₃* + HNO₃", "doubts": ["Some of these results are doubtful; see the notes after them."], "sort": "exchange of its NO₃ with the face's N–H", "lengths_at_its_top_Å": {"N–H, parting": 1.46, "H–O, forming": 1.1, "Hf–N, forming": 2.18}, "barrier_eV": {"rev-vdW-DF2": 1.03, "optB88-vdW": 1.08, "HSE06-D3(BJ)": 1.06, "ωB97M-V": 1.18}, "top_eV": {"rev-vdW-DF2": -0.56, "optB88-vdW": -0.82, "HSE06-D3(BJ)": -0.79, "ωB97M-V": -0.79}, "reaction_energy_with_the_by_product_in_the_gas_eV": {"r²SCAN+rVV10": -0.31, "rev-vdW-DF2": -0.24, "optB88-vdW": -0.39, "HSE06-D3(BJ)": -0.47, "ωB97M-V": -0.38, "spread": "0.23 eV (74%)"}, "desorption_barrier_of_the_by_product_eV": {"r²SCAN+rVV10": 0.54, "rev-vdW-DF2": 0.4, "optB88-vdW": 0.52, "HSE06-D3(BJ)": 0.42, "ωB97M-V": 0.53, "spread": "0.14 eV (26%)"}, "vibrations": "calculated", "log10_prefactor_per_second_at_250_C": 12.2, "notes_on_the_results": {"doubts": ["On its path the molecule comes near its periodic image, so the values include that contact."]}}, "log10_rate_of_the_fastest_reaction_per_site_per_second": {"r²SCAN+rVV10": [-0.8, 2.0], "rev-vdW-DF2": [0.6, 1.3, 0.6], "optB88-vdW": [-0.2, 2.6], "HSE06-D3(BJ)": [0.2, 2.5, 2.4], "ωB97M-V": [-1.3, 1.4]}}}, "inhibitor_on_the_clean_surfaces": {"W(110)": {"cell": "1.13 nm², 64 atoms before the gas, 3×3 k-points and 540 eV", "whole_molecule": {"held_by": "2 bonds between its O and the face's W and 6 bonds between its C and the face's W", "shortest_distances_Å": {"its O to the face's W": 2.01, "its C to the face's W": 2.2}, "its_most_stretched_bond": "C–O, by 11%", "bader_charge_of_the_bound_molecule_e": -1.36, "binding_energy_eV": {"r²SCAN+rVV10": -3.12, "rev-vdW-DF2": -2.61, "optB88-vdW": -2.42, "spread": "0.70 eV (22%)"}, "vibrations": "calculated", "desorption": {"log10_prefactor_per_second_at_250_C": 20.7, "log10_rate_constant_per_second": {"r²SCAN+rVV10": [-16.9, -9.7, -4.8], "rev-vdW-DF2": [-10.7, -4.7, -0.6], "optB88-vdW": [-8.5, -2.9, 0.9], "spread": [8.4, 6.8, 5.7]}}}, "fastest_reaction_by_r²SCAN+rVV10_at_250_C": {"equation": "Hacac → C₅H₇O₂* + H*, by C–H scission", "doubts": ["Some of these results are doubtful; see the notes after them."], "sort": "scission of one of its C–H bonds", "lengths_at_its_top_Å": {"C–H, parting": 1.46}, "bader_charge_of_the_gas's_atoms_at_its_end_e": -1.91, "barrier_eV": {"r²SCAN+rVV10": 0.19, "rev-vdW-DF2": 0.18, "optB88-vdW": 0.21, "spread": "0.03 eV (16%)"}, "vibrations": "calculated", "log10_prefactor_per_second_at_250_C": 13.2, "notes_on_the_results": {"doubts": ["Its reaction energy is that of a lower form of the product, to which no way was calculated."]}}, "log10_rate_of_the_fastest_reaction_per_site_per_second": {"r²SCAN+rVV10": [5.4, 5.4, 5.3], "rev-vdW-DF2": [5.4, 5.4, 5.3], "optB88-vdW": [5.4, 5.4, 5.3], "spread": [0.0, 0.0, 0.0]}, "other_reactions": [{"equation": "Hacac → acac* + H*, by O–H scission"}]}, "Si₃N₄": {"cell": "1.16 nm², 105 atoms before the gas, 1×1 k-points and 540 eV", "whole_molecule": {"held_by": "2 hydrogen bonds between its O and the face's H", "shortest_distances_Å": {"its O to the face's H": 2.11}, "bader_charge_of_the_bound_molecule_e": 0.0, "binding_energy_eV": {"r²SCAN+rVV10": -0.72, "rev-vdW-DF2": -0.67, "optB88-vdW": -0.85, "HSE06-D3(BJ)": -0.76, "ωB97M-V": -0.76, "spread": "0.18 eV (25%)"}, "vibrations": "calculated", "desorption": {"log10_prefactor_per_second_at_250_C": 17.4, "log10_rate_constant_per_second": {"r²SCAN+rVV10": [10.2, 11.6, 12.5], "rev-vdW-DF2": [10.8, 12.0, 12.9], "optB88-vdW": [8.6, 10.3, 11.4], "HSE06-D3(BJ)": [9.7, 11.2, 12.2], "ωB97M-V": [9.6, 11.1, 12.1], "spread": [2.2, 1.5]}}}, "fastest_reaction_by_r²SCAN+rVV10_at_250_C": {"equation": "NH₂* + Hacac → acac* + NH₃ (one of its paths)", "doubts": ["Its top is the highest structure on the lowest way through all that DFT's search calculated, and may be no true saddle.", "Some of these results are doubtful; see the notes after them."], "sort": "condensation of its O–H with the face's N–H group", "lengths_at_its_top_Å": {"O–H, parting": 1.83, "H–N, forming": 1.02, "Si–O, forming": 1.73}, "barrier_eV": {"r²SCAN+rVV10": 1.0, "rev-vdW-DF2": 1.08, "optB88-vdW": 1.03, "HSE06-D3(BJ)": 1.06, "ωB97M-V": 0.92, "spread": "0.16 eV (16%)"}, "reaction_energy_with_the_by_product_in_the_gas_eV": {"r²SCAN+rVV10": -0.43, "rev-vdW-DF2": -0.37, "optB88-vdW": -0.56, "HSE06-D3(BJ)": -0.5, "ωB97M-V": -0.58, "spread": "0.21 eV (49%)"}, "vibrations": "calculated", "log10_prefactor_per_second_at_250_C": 11.9, "notes_on_the_results": {"doubts": ["An approximate top stands in for its transition state, so its rate is rough."]}}, "log10_rate_of_the_fastest_reaction_per_site_per_second": {"r²SCAN+rVV10": [-5.2, -4.3, -3.7], "rev-vdW-DF2": [-6.7, -5.5, -4.7], "optB88-vdW": [-4.1, -3.4, -2.9], "HSE06-D3(BJ)": [-5.5, -4.5, -3.8], "ωB97M-V": [-3.7, -3.1, -2.6], "spread": [3.0, 2.4, 2.1]}, "other_reactions": [{"equation": "Hacac → acac* + H*, by O–H scission, opening one of the face's Si–N bonds", "notes_on_the_results": {"doubts": ["At 250 °C its product mostly falls back."]}}, {"equation": "NH₂* + Hacac → acac* + NH₃ (one of its paths)", "r²SCAN+rVV10": {"reaction_energy_with_the_by_product_in_the_gas_eV": -0.04, "the_same_with_the_product_settled_to_a_lower_form_which_the_rates_do_not_use_eV": -0.2}}]}}, "inhibitor_layers": {"W(110)": {"form": "a layer of C₅H₇O₂ from Hacac, held by C–W and O–W bonds (Hacac → C₅H₇O₂* + ½ H₂)", "molecules_in_the_cell": 4, "molecules_per_nm2": 2.7, "height_Å": 4.1, "bonds_to_the_face": {"C–W": {"for_each_molecule": 4.0, "mean_Å": 2.34}, "O–W": {"for_each_molecule": 4.5, "mean_Å": 2.16}}, "share_of_the_face_hidden_from_above": 0.91, "widest_opening_from_above_Å": 1.3, "widest_opening_with_one_missing_Å": 5.1, "energy_of_adding_the_first_eV": {"r²SCAN+rVV10": -3.42, "rev-vdW-DF2": -3.03, "optB88-vdW": -3.04, "spread": "0.39 eV (11%)"}, "loss_by_H₂O": {"equation": "C₅H₇O₂* + H₂O → Hacac + OH*", "doubts": ["Some of these results are doubtful; see the notes after them."], "top_eV": {"r²SCAN+rVV10": 0.13, "rev-vdW-DF2": 0.26, "optB88-vdW": 0.24, "spread": "0.13 eV (100%)"}, "note": "In r²SCAN+rVV10 its top is crossed far faster than this, and the rate is set by the escape of what leaves.", "reaction_energy_with_the_by_product_adsorbed_eV": {"r²SCAN+rVV10": 0.06, "rev-vdW-DF2": 0.15, "optB88-vdW": 0.13, "spread": "0.09 eV"}, "reaction_energy_with_the_by_product_in_the_gas_eV": {"r²SCAN+rVV10": 2.45, "rev-vdW-DF2": 2.14, "optB88-vdW": 2.11, "spread": "0.34 eV (14%)"}, "the_same_with_the_product_settled_to_a_lower_form_which_the_rates_do_not_use_eV": {"r²SCAN+rVV10": 1.88, "rev-vdW-DF2": 1.63, "optB88-vdW": 1.62, "spread": "0.26 eV (14%)"}, "vibrations": "calculated", "notes_on_the_results": {"doubts": ["The layer is crowded, in that its weakest molecule gains 0.5 eV less than a lone one in r²SCAN+rVV10. Any one molecule's loss can relieve that, so a fast loss may only thin the layer."]}}}, "Si₃N₄": {"form": "a layer of C₅H₇O₂ from Hacac, held by O–Si bonds, in place of some of the face's NH₂ (Hacac + NH₂* → C₅H₇O₂* + NH₃)", "molecules_in_the_cell": 4, "molecules_per_nm2": 3.4, "height_Å": 4.0, "bonds_to_the_face": {"O–Si": {"for_each_molecule": 1.0, "mean_Å": 1.68}}, "hydrogen_bonds": {"the face's N–H to its O": {"for_each_molecule": 1.0, "mean_Å": 2.02}}, "share_of_the_face_hidden_from_above": 0.93, "widest_opening_from_above_Å": 1.2, "widest_opening_with_one_missing_Å": 3.9, "face's_protons_left_in_the_cell": {"N–H": 7}, "energy_of_adding_the_first_eV": {"r²SCAN+rVV10": -0.43, "rev-vdW-DF2": -0.37, "optB88-vdW": -0.56, "HSE06-D3(BJ)": -0.5, "ωB97M-V": -0.58, "spread": "0.21 eV (49%)"}, "notes_on_the_results": {"doubts": ["By r²SCAN+rVV10 this form wouldn't be taken up in 100 s at 100 Pa and then stay for a second, between 100 and 300 °C, so the layer may not form."]}}}, "precursor_on_a_full_layer": {"W(110)": {"cell": "1.48 nm², with 140 atoms in the slab and its layer, 2×2 k-points and a cutoff of 540 eV", "not_searched": ["No further reaction was searched, since in the learned potential the precursor reacts freely with the face itself."], "whole_molecule": {"held_by": "no bond or hydrogen bond, going by distances", "shortest_distances_Å": {"its O to an inhibitor's H": 2.37}, "height_of_its_Hf_above_the_undisturbed_layer's_highest_heavy_atom_Å": 3.2, "bader_charge_of_the_bound_molecule_e": -0.4, "binding_energy_eV": {"r²SCAN+rVV10": -0.83, "rev-vdW-DF2": -0.73, "optB88-vdW": -1.01, "spread": "0.28 eV (34%)"}, "vibrations": "estimated", "desorption": {"log10_prefactor_per_second_at_250_C": 17.7, "log10_rate_constant_per_second": {"r²SCAN+rVV10": [9.1, 10.8, 11.9], "rev-vdW-DF2": [10.3, 11.7, 12.6], "optB88-vdW": [7.0, 9.0, 10.4], "spread": [3.3, 2.7, 2.2]}}}, "fastest_reaction_by_r²SCAN+rVV10_at_250_C": {"equation": "Hf(NO₃)₄ → HfN₄O₁₂*, with its ring open, where the product has changes beyond this equation (1 more N–O bond parted)", "doubts": ["Some of these results are doubtful; see the notes after them."], "sort": "scission of its N–O bond", "reaction_energy_eV": {"r²SCAN+rVV10": -6.86, "rev-vdW-DF2": -6.02, "optB88-vdW": -6.5, "spread": "0.84 eV (12%)"}, "vibrations": "estimated", "notes_on_the_results": {"doubts": ["No barrier was found on the path to its product, so its rate is an upper limit.", "That nothing hinders its way from the gas is the learned potential's finding alone.", "Other bonds changed too, or an inhibitor was pushed up, and the energies include that."]}}, "log10_rate_of_the_fastest_reaction_per_site_per_second": {"r²SCAN+rVV10": [4.1, 4.0, 4.0], "rev-vdW-DF2": [4.1, 4.0, 4.0], "optB88-vdW": [4.1, 4.0, 4.0], "spread": [0.0, 0.0, 0.0]}}, "Si₃N₄": "It isn't given here, since this layer isn't shown to stay at any of these temperatures, by any of the methods."}, "precursor_on_a_layer_with_one_molecule_missing": {"W(110)": {"cell": "1.48 nm², with 126 atoms in the slab and its layer, 2×2 k-points and a cutoff of 540 eV", "not_searched": ["No further reaction was searched, since in the learned potential the precursor reacts freely with the face itself."], "whole_molecule": "No adsorbed state in which it stays whole is given.", "fastest_reaction_by_r²SCAN+rVV10_at_250_C": {"equation": "Hf(NO₃)₄ → HfN₄O₁₂*, with its ring open, where the product has changes beyond this equation (5 more N–O bonds parted)", "doubts": ["Some of these results are doubtful; see the notes after them."], "sort": "scission of its N–O bond", "reaction_energy_eV": {"r²SCAN+rVV10": -17.97, "rev-vdW-DF2": -16.42, "optB88-vdW": -17.0, "spread": "1.55 eV (9%)"}, "vibrations": "estimated", "notes_on_the_results": {"doubts": ["No barrier was found on the path to its product, so its rate is an upper limit.", "That nothing hinders its way from the gas is the learned potential's finding alone.", "Other bonds changed too, or an inhibitor was pushed up, and the energies include that."]}}, "log10_rate_of_the_fastest_reaction_per_site_per_second": {"r²SCAN+rVV10": [4.1, 4.0, 4.0], "rev-vdW-DF2": [4.1, 4.0, 4.0], "optB88-vdW": [4.1, 4.0, 4.0], "spread": [0.0, 0.0, 0.0]}, "other_reactions": [{"equation": "Hf(NO₃)₄ → its products* (N–O parted)", "doubts": ["Some of these results are doubtful; see the notes after them."], "r²SCAN+rVV10": {"reaction_energy_eV": -10.07}, "notes_on_the_results": {"doubts": ["No barrier was found.", "That nothing hinders its way from the gas is the learned potential's finding alone."]}}], "notes_on_the_results": {"doubts": ["No sound bound state of the whole precursor was found, but a pose reacted as DFT relaxed it."]}}, "Si₃N₄": "It isn't given here, since this layer isn't shown to stay at any of these temperatures, by any of the methods."}, "comparison": {"about": "These are calculated steps on ideal slabs, and no forecast of whether or where a film grows, even where the methods agree. A rule that we built on such steps called 22 of 50 published cases of selective deposition rightly (44%), where always saying “no selectivity” gets 25. What follows comes from the same states as the rates above. The precursor's uptake is how often an empty site gains it for at least a second. Where the bound molecule stays that long, every collision is assumed to count, less any that a calculated saddle before that state turns back. Otherwise it's the collisions times the chance of its likeliest reaction that leaves its central atom there. It has a range where a product can fall back or carry that atom off, or where the whole molecule, if it ignored its neighbours, would fill most sites but leaves within a second, as the further step that uses that state up takes a second or no time. Where r²SCAN+rVV10 has a by-product leave within that second, its calculated exit is the further step, and gives no range. By our own criterion the inhibitor stays where a lone molecule takes the layer's form within 100 s at 100 Pa, and then can't return to the gas within a second. A form that loses an H to a metal, or an acidic one to a bare metallic nitride's N or a metal's adsorbed O (whose hop to the metal is assumed), stays instead unless it's over 0.2 eV uphill in free energy, with that H adsorbed or gone as H₂ at 0.1 Pa, and always where we lack the H's energy. The layer is then taken to be complete, unless heat removes one of its molecules, or takes one over the top of a scission on a metal (other than a β hydrogen's), within a second, which may only thin it, and the precursor then has no rate. Nor has it where a form that wouldn't last crosses such a top, or loses one of two fragments other than H, sooner than it returns to the gas. Otherwise, where no form stays the surface is taken to be clean, though a few molecules may still break there, and where only another form does, whose layer wasn't calculated, the precursor has no rate. A layer is full by our own cut-off on what a further molecule gains, and a missing molecule's site is as it was before the inhibitor came. Further bonds, cross-links and reactions of a molecule's leftover ligands are left out, and only a few sorts of loss were searched. A form that has given off a by-product is assumed not to return, though on a hydroxylated oxide it might, by taking a neighbouring OH's proton.", "the_inhibitor's_fate": {"W(110)": {"note": "These leave out its decomposition, which has no calculated rate.", "r²SCAN+rVV10": ["stays unless it decomposes", "stays unless it decomposes", "stays unless it decomposes"], "rev-vdW-DF2": ["stays unless it decomposes", "stays unless it decomposes", "stays unless it decomposes"], "optB88-vdW": ["stays unless it decomposes", "stays unless it decomposes", "stays unless it decomposes"]}, "Si₃N₄": {"r²SCAN+rVV10": ["reacts too slowly to stay", "reacts too slowly to stay", "reacts too slowly to stay"], "rev-vdW-DF2": ["reacts too slowly to stay", "reacts too slowly to stay", "reacts too slowly to stay"], "optB88-vdW": ["reacts too slowly to stay", "reacts too slowly to stay", "reacts too slowly to stay"], "HSE06-D3(BJ)": ["reacts too slowly to stay", "reacts too slowly to stay", "reacts too slowly to stay"], "ωB97M-V": ["reacts too slowly to stay", "reacts too slowly to stay", "reacts too slowly to stay"]}}, "log10_of_the_precursor's_uptake_on_W(110)_over_that_on_Si₃N₄": {"without the inhibitor": {"r²SCAN+rVV10": [0.0, 0.7], "rev-vdW-DF2": ["0.0 to 1.6", 2.7, 3.4], "optB88-vdW": [0.0, 0.5, 1.4]}}, "at_250_C": {"the inhibitor": "By r²SCAN+rVV10, on W(110) the inhibitor stays unless it decomposes, and on Si₃N₄ it reacts too slowly to stay. On W(110) the layer's form comes from scission of its O–H bond, but a lone molecule mostly reacts by scission of one of its C–H bonds, from which no way to that form was calculated. On W(110) no rate is given for the layer's loss by heat. On Si₃N₄ the inhibitor would react in about 10^4.3 s, so a longer dose or a slightly lower barrier would leave some of it. On Si₃N₄ the inhibitor's own barrier is rough, as its top is no saddle.", "without the inhibitor": "By r²SCAN+rVV10, on W(110) the precursor is taken up by reacting (Hf(NO₃)₄ → HfN₃O₁₀* + O* + NO*, in which further bonds part too), at about 10^4 s⁻¹. On W(110) DFT didn't search for a barrier on the way to that path's start, so the rate may be too high. On Si₃N₄ the precursor is taken up by reacting (N–H* + Hf(NO₃)₄ → N–Hf(NO₃)₃* + HNO₃), at about 10^3 s⁻¹. On Si₃N₄ that uptake is an empty site's, but most sites hold the whole molecule, and so react at about 10^2 s⁻¹. Its calculated uptake is within tenfold on the two by r²SCAN+rVV10 and optB88-vdW, but at least tenfold faster on W(110) by rev-vdW-DF2. It's over 1 s⁻¹ on both by all 3 methods."}}, "run_times": {"about": "Measured hours of all the calculations that this pair draws on, most of which other records share. A card is a GPU.", "programs": ["dft", "dft", "PET-MAD-S 1.6.0", "simple-dftd3 1.7"], "r²SCAN+rVV10": {"core_hours": 1017.52, "card_hours": 0.11}, "rev-vdW-DF2": {"core_hours": 86.61}, "optB88-vdW": {"core_hours": 96.79}, "HSE06-D3(BJ)": {"core_hours": 5.92, "card_hours": 0.1}, "ωB97M-V": {"core_hours": 5.41, "card_hours": 0.21}, "searches, and other runs": {"core_hours": 450.44, "card_hours": 0.23}}}